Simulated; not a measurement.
{"formula": "CsGdHgSe3", "space_group": "Cmcm", "property": "the band gap in LAK, TASK, mTASK or HLE17, semilocal stand-ins for a hybrid", "method": {"name": "a meta-GGA made for gaps, starting from the crystal as relaxed in r²SCAN+rVV10", "program": "VASP 6.6.1", "settings": {"functional": "TASK"}, "run_in": "TASK", "in_general": "Each meta-GGA is self-consistent on the ground state's structure and magnetic order, without spin–orbit coupling. Against measured gaps, our mean signed errors for s–p semiconductors and for insulators over 4.5 eV were: TASK +0.1 and −0.5 eV, mTASK +0.4 and +0.5, LAK −0.2 and −2.4, HLE17 −0.3 and −1.7, and r²SCAN −0.6 and −2.5. All were low for oxides with empty d shells, and TASK averaged −0.7 in oxides and fluorides. VASP gives the levels, and our own scripts find the band edges. Any check in GPAW calls Libxc through a wrapper of our own for LAK and HLE17, and makes some of its PAW files afresh.", "caveats": ["In an insulator, potentials of this kind put the f levels of Gd too near the Fermi level. So a real gap that involves them usually comes out too small, and is often missing where the shell holds electrons."]}, "notes": ["In an insulator, potentials of this kind put the f levels of Gd too near the Fermi level. So a real gap that involves them usually comes out too small, and is often missing where the shell holds electrons."], "structure": {"cell": {"a": 4.27, "b": 15.812, "c": 11.096}, "sites": [["Cs", "4c", 0, 0.2564, 0.25], ["Gd", "4a", 0, 0, 0], ["Hg", "4c", 0, 0.5479, 0.25], ["Se", "4c", 0, 0.9395, 0.25], ["Se", "8f", 0, 0.3768, 0.5421]], "relaxed_in": "r²SCAN+rVV10", "starting_structure": "a measured one from the Crystallography Open Database"}, "values": {"band_gap_in_TASK_in_eV": 2.47, "excess_of_the_least_direct_gap_over_the_band_gap_in_TASK_in_eV": 0}, "notes_on_the_results": {"notes": ["Band gap in TASK, by VASP, on the structure and in the magnetic order that r²SCAN+rVV10 gave: 2.47 eV, direct. That is in the zone of the magnetic cell, which is twice as large as the crystal's primitive cell and folds its bands.", "Band gap in r²SCAN+rVV10 itself, by our DFT code in the ground state: 1.85 eV, direct.", "Moments within atomic spheres in TASK: Gd 7.01 μB (r²SCAN+rVV10 has 6.99)."]}, "run_times": {"this_calculation": ["VASP, TASK ground state and band-edge search, including its r²SCAN start (24 atoms, 12 k-points, spin-polarised): 3.6 h on 16 vCPUs (AMD EPYC)."]}}